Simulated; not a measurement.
{"formula": "LaCoRh2B", "space_group": "P4/mmm", "property": "relaxed structure and formation energy", "method": {"name": "r²SCAN", "program": "dft", "known_error": "On magnetic metals in our tests, it missed measured formation enthalpies by 0.08 eV per atom and volumes by 2% on average. Its competing phases and elements may have used any of our builds. Put on one zero, their energies agreed within 0.13 meV per atom in nine of ten, but about one magnetic run in fifty ended in another state."}, "notes": ["A learned potential took the relaxation's first steps, and DFT finished it. No distortion of lower symmetry was looked for, except any that an order of spins or orbitals brings, so the crystal may be unstable against one.", "The hull is built from a list of measured and predicted phases of these elements, in the same method. Most of those were relaxed by a learned potential and then loosely by DFT, which in a few left the potential's cell as it was.", "In our tests the cohesive energies of 22 transition metals missed by 0.4 eV per atom on average, and a compound carries its elements' errors in proportion.", "The states at the Fermi level are averaged over about 0.1 eV.", "Our list of phases has no other structure of this formula, so none was compared.", "r²SCAN puts the magnetic metals Cr, Fe and Co too low in energy beside many of their compounds, so one that has been made can seem unstable, most of all where that element is among its competing phases. In our tests, the formation energies of CoSb, Co₂P, Zr₂Co, HfCo₂, FeGe, FeSi and Cr₃Si lay about 0.1 to 0.2 eV per atom above measured ones, but those of Pt's alloys with Cr or Fe (CrPt₃, FePt, FePt₃ and Fe₃Pt) lay about as far below.", "r²SCAN can give a metal moments that are too large, or that the real one lacks, and can choose the wrong order."], "caution": "Some of these results are doubtful; see the notes after them.", "structure": {"cell": {"a": 4.272, "c": 4.075}, "sites": [["La", "1a", 0, 0, 0], ["Co", "1c", 0.5, 0.5, 0], ["Rh", "2e", 0, 0.5, 0.5], ["B", "1d", 0.5, 0.5, 0.5]], "relaxed_in": "r²SCAN", "before_relaxation": {"source": "a calculated one from the Alexandria database", "space_group": "P4/mmm", "cell": {"a": 4.276, "c": 4.107}, "sites": [["La", "1a", 0, 0, 0], ["Co", "1c", 0.5, 0.5, 0], ["Rh", "2e", 0, 0.5, 0.5], ["B", "1d", 0.5, 0.5, 0.5]]}}, "values": {"formation_energy_eV_per_atom": -0.494, "energy_above_hull_meV_per_atom": 118, "cohesive_energy_eV_per_atom": 5.64, "band_gap_eV": 0.0, "states_at_fermi_level_per_eV_per_atom": 0.28, "unenhanced_sommerfeld_coefficient_mJ_per_K2_per_mol_of_atoms": 0.67, "density_g_per_cm3": 9.25, "volume_Å3_per_atom": 14.87, "magnetic_order": "ferromagnetic", "kind_of_order_is_decided_in_this_method": false, "net_moment_μB_per_formula_unit": 0.88, "dimensions_of_bonding": 3, "is_polar": false, "nearest_neighbours_Å": {"Co–B": 2.04, "Rh–B": 2.14, "La–Rh": 2.95}, "neighbours": {"La": "8 Rh at 2.95 Å and 4 Co at 3.02 Å [cuboctahedron]", "Co": "2 B at 2.04 Å (180° apart), 8 Rh at 2.95 Å and 4 La at 3.02 Å", "Rh": "2 B at 2.14 Å (180° apart), 4 La at 2.95 Å, 4 Co at 2.95 Å and 4 Rh at 3.02 Å", "B": "2 Co at 2.04 Å and 4 Rh at 2.14 Å [BCo₂Rh₄ octahedron]"}, "lowest_mixture_of_other_formulas": [{"formula": "La2Rh5B4", "space_group": "Fmmm", "share_of_atoms": 0.44, "formation_energy_eV_per_atom": -0.762, "structure_is_from": "the Materials Project"}, {"formula": "LaRh3B", "space_group": "Pm-3m", "share_of_atoms": 0.2, "formation_energy_eV_per_atom": -0.733, "structure_is_from": "the Materials Project"}, {"formula": "Co", "share_of_atoms": 0.2}, {"formula": "LaRh", "space_group": "P6_3/mmc", "share_of_atoms": 0.16, "formation_energy_eV_per_atom": -0.812, "structure_is_from": "Alexandria"}], "energy_above_that_mixture_meV_per_atom": 118}, "notes_on_the_results": {"notes": ["The formation energy is relative to double hcp La, ferromagnetic fcc Co (lower in r²SCAN than its usual form), fcc Rh and α-rhombohedral B.", "The magnetic order is undecided, since the lowest states are too close to rank with confidence."]}, "run_times": {"relaxation_and_ground_state": ["The learned potential PET-OMat, first guess at the structure, which DFT may not use (5 atoms): 8 s on 4 vCPUs (Intel Xeon).", "r²SCAN single point, 11 runs: from 10 s (5 atoms, 588 k-points, light settings) to 50 s (10 atoms, 320 k-points, spin-polarised, light settings) on 4 vCPUs (Intel Xeon), summing to 4.5 min.", "r²SCAN single point, 4 runs (spin-polarised): from 16 s (10 atoms, 384 k-points, light settings) to 2.0 min (20 atoms, 288 k-points) on 16 vCPUs, summing to 3.3 min.", "r²SCAN relaxation (5 atoms, 490 k-points, spin-polarised, 5 steps): 29 s on 4 vCPUs (Intel Xeon).", "r²SCAN relaxation, 2 runs (spin-polarised, 4 steps): 23 s (10 atoms, 576 k-points) and 27 s (20 atoms, 150 k-points) on 16 vCPUs (AMD EPYC).", "r²SCAN single point with band energies (5 atoms, 1,152 k-points, bands at 270 k-points, spin-polarised): 9 s on 16 vCPUs (AMD EPYC).", "Together these used 89 vCPU-minutes."]}}